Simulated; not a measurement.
{"formula": "Tl2Hg2PtBr8", "space_group": "C2/m", "property": "electric field gradients and quadrupole couplings", "method": {"name": "r²SCAN+rVV10", "program": "dft", "known_error": "These runs use's own PAW data, which differ from the ground state's."}, "notes": ["The gradients are for atoms at rest. Vzz is the tensor's principal value of largest size. A coupling is the size of eQVzz/h, for the isotope's tabulated quadrupole moment Q (Stone, IAEA, INDC(NDS)-0833, 2021). A site's number counts its element's sites in the structure's order.", "Spin–orbit coupling is left out, which can move the gradients at and beside Tl, Hg and Pt. In our tests it moved some heavy elements' by next to nothing, and Bi's in Bi₂Se₃ by over half.", "We haven't compared a gradient at Tl and Hg with measurement, so the known error doesn't cover it.", "The remaining notes are on the crystal's structure and ground state.", "In our tests on compounds of Rh, Ir, Pd, Pt or Au with oxygen or a halogen, the gap in r²SCAN+rVV10 was typically 30 to 50% narrower than HSE06's, which may itself be too wide.", "With spin–orbit coupling a gap in r²SCAN+rVV10 is usually too narrow, so it needn't be nearer the real one than the gap without."], "caution": "The crystal's structure or ground state is in some doubt; see the notes after the results.", "structure": {"cell": {"a": 11.726, "b": 6.981, "c": 10.037, "beta": 108.05}, "sites": [["Tl", "4i", 0.3993, 0, 0.1652], ["Hg", "4i", 0.1327, 0, 0.4033], ["Pt", "2a", 0, 0, 0], ["Br", "4i", 0.089, 0, 0.6956], ["Br", "4i", 0.3538, 0, 0.5043], ["Br", "8j", 0.1397, 0.2438, 0.1295]], "relaxed_in": "r²SCAN+rVV10", "starting_structure": "a calculated one, made by putting other elements into a structure from the Materials Project or the Crystallography Open Database and relaxing it with the learned potential PET-OMat"}, "values": {"sites": {"Tl": {"Vzz_1e21_V_per_m2": -4.52, "asymmetry": 0.31}, "Hg": {"Vzz_1e21_V_per_m2": -48.2, "asymmetry": 0.31, "Vzz_axis": "towards a neighbouring Br", "isotope": "201Hg", "quadrupole_coupling_size_MHz": 451, "highest_NQR_line_MHz": 229}, "Pt": {"Vzz_1e21_V_per_m2": null}, "Br1": {"Vzz_1e21_V_per_m2": 44.0, "asymmetry": 0.07, "isotope": "79Br", "quadrupole_coupling_size_MHz": 329, "highest_NQR_line_MHz": 164}, "Br2": {"Vzz_1e21_V_per_m2": 45.8, "asymmetry": 0.07, "isotope": "79Br", "quadrupole_coupling_size_MHz": 342, "highest_NQR_line_MHz": 171}, "Br3": {"Vzz_1e21_V_per_m2": 34.4, "asymmetry": 0.21, "isotope": "79Br", "quadrupole_coupling_size_MHz": 257, "highest_NQR_line_MHz": 129}}}, "ground_state": {"method": "r²SCAN+rVV10", "program": "dft", "energy_above_hull_meV_per_atom": 16, "magnetic_order": "none"}, "notes_on_the_results": {"notes": ["In 10²¹ V/m², Vzz comes out as −17.5 (asymmetry 0.01) at Pt. That isn't given as a value, since it's what is left of large parts that cancel, on which our codes have disagreed.", "The remaining notes are on the crystal's structure and ground state.", "The crystal's strongest bonds, judged by their lengths, formed layers before its relaxation, and now form a three-dimensional network."]}, "run_times": {"this_property": ["r²SCAN+rVV10 single point with electric field gradients (13 atoms, 108 k-points): 44 s on 4 vCPUs (Intel Xeon)."]}}